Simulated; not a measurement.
{"formula": "CsNaRuCl6", "space_group": "C2", "property": "magnetic ground state among collinear orders", "method": {"name": "r²SCAN+rVV10", "program": "dft", "known_error": "On insulators without a U in our tests, it told rightly whether a magnet has a net moment or is an antiferromagnet in 124 of 135, missed measured ordered moments by 0.4 μB on average, and gave an order to 9 of 22 that really have none. Its competing phases and elements may have used any of our builds. Put on one zero, their energies agreed within 0.13 meV per atom in nine of ten, but about one magnetic run in fifty ended in another state."}, "notes": ["The moments are spins alone, and a site's is that within a sphere whose radius is about 0.4 of its atom's shortest bond. That holds only a third to three quarters of a 4d or 5d ion's spin.", "A label such as Cl1 counts that element's sites, in the structure's order.", "Without a U, the gap in r²SCAN+rVV10 of a compound with moments on an open d shell can be several times too narrow."], "caution": "Some of these results are doubtful; see the notes after them.", "values": {"magnetic_order": "antiferromagnetic", "kind_of_order_is_decided_in_this_method": true, "net_moment_μB_per_formula_unit": 0.0, "site_moments_μB": {"Ru": [1.34, -1.34], "Cl1": [0.05, -0.05], "Cl2": [0.05, -0.05]}, "list_of_orders_from_another_structure_or_filling": [{"order": "the ground state's order (spins opposed in 2/3 of the Ru–Ru pairs at 6.66 Å and none at 7.54 Å)", "energy_meV_per_magnetic_atom": -90}, {"order": "spins opposed in 2/3 of the Ru–Ru pairs at 6.66 Å and all at 7.54 Å", "energy_meV_per_magnetic_atom": -88}, {"order": "parallel spins", "energy_meV_per_magnetic_atom": 0}, {"order": "spins opposed in none of the Ru–Ru pairs at 6.66 Å and all at 7.54 Å", "energy_meV_per_magnetic_atom": 0.1}]}, "structure": {"cell": {"a": 6.935, "b": 11.113, "c": 7.461, "beta": 92.14}, "sites": [["Cs", "2a", 0, 0, 0], ["Na", "2b", 0, 0.6847, 0.5], ["Ru", "2b", 0, 0.3326, 0.5], ["Cl", "4c", 0.1499, 0.4833, 0.6718], ["Cl", "4c", 0.1609, 0.1884, 0.6758], ["Cl", "4c", 0.2458, 0.8269, 0.7007]], "relaxed_in": "r²SCAN+rVV10", "starting_structure": "a calculated one from the Alexandria database"}, "ground_state": {"method": "r²SCAN+rVV10", "program": "dft", "energy_above_hull_meV_per_atom": 82}, "notes_on_the_results": {"notes": ["By their coarse meshes of k-points, the list's energies can be several meV off.", "The crystal's relaxation began in space group P312 with 9 atoms in the primitive cell, and didn't keep that symmetry.", "Spins are opposed in all of the Ru–Ru pairs at 6.55 Å and in none at 6.94 Å. The spins form alternating (010) layers, 5.6 Å apart. With its spins parallel, the net moment is 2.00 μB per formula unit, which counts the spin outside the spheres too.", "This is the lowest state found from seven collinear starts. The list's distances and energies, per Ru, are from rougher runs with fewer k-points, on the structure to which parallel spins first relaxed. With the two compared states relaxed and with the full k-points, this state lies 2.6 meV per Ru below parallel spins. The list leaves out the state without moments, which lies at +626. In the list, the states at 0 and +0.1 are metals.", "Parallel spins gain 102 meV per Ru on leaving the crystal's symmetry, under which the electrons share a degenerate level's orbitals equally. That comes from filling some of those orbitals rather than others, together with the distortion, and mostly from the filling if the atoms hardly move. The comparison of the orders allows for it.", "The list is from before parallel spins gained 102 meV per Ru, so its differences hold much of that gain, and aren't couplings of the spins.", "The ground state leaves out spin–orbit coupling, which is strong on Ru, and can change or remove the moments, and with them the order and any gap."]}}